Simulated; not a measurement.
{"material": "LaAl₀.₂₅Y₀.₇₅O₃/PbHfO₃ on LaInO₃(001)", "family": "junctions of perovskite oxides", "design": {"substrate": "LaInO3", "face": "001", "first": "LaAl0.25Y0.75O3", "second": "PbHfO3"}, "junction": "LaAl₀.₂₅Y₀.₇₅O₃/PbHfO₃ on LaInO₃(001)", "structure": "perovskite", "substrate": "LaInO₃", "face": "(001)", "method": {"program": "dft", "version": "0.2.0 for most permittivities and relaxations of superlattices", "settings": "PAW at 520 eV. Each layer is relaxed in r²SCAN as a strained bulk crystal. Its band edges are those of a dielectric-dependent hybrid, which is PBE0 with its share of exact exchange set once to the inverse of the layer's electronic permittivity in r²SCAN. r²SCAN adds the shifts from a finer k-mesh and from spin–orbit coupling. The potentials at the atoms of an r²SCAN superlattice line up the two layers, whose middles are held while the interfaces relax, and the barriers are the mean of its two interfaces'."}, "check_against_measurements": {"summary": "The barrier for holes was compared with five measured junctions (Schafranek et al., 2011; Treske et al., 2015; Baniecki et al., 2017; Kim et al., 2019; Hoffmann et al., 2026), which are too few for a verdict. Two of the five are photoemission values that their authors think 0.3 and 0.4 eV too small, and two more junctions were left out since laboratories disagree. Its mean error was 0.58 eV in a value, more than the measured values' mean size of 0.34 eV, and 0.43 eV in a change between two junctions, which beats predicting no change (0.73 eV) only through one of the five. Two barriers calculated as 1.1 eV were measured as 0.16 and 0.30 eV, and one calculated as −0.54 eV as 0.15 eV. HSE06, which hadn't been chosen beforehand, did better on the same five, with 0.37 eV in a value and 0.16 eV in a change. The barrier for electrons did worse than predicting no change, with a mean error of 1.2 eV on six junctions, whose values were derived from valence offsets and gaps, or from tunnelling fits that their authors call underestimates (Kim et al., 2017 and 2019; Cho et al., 2021). Alloys and the gaps are unchecked.", "properties": {"barrier for holes": {"bar": "missed, with too few cases, an error in a change of 0.43 eV, against a bar of 0.35 and 0.73 for predicting no change, and an error in a value of 0.58 eV, against a bar of 0.17", "least_change_taken_as_resolved": "0.75 eV"}}, "failed": {"barrier for electrons": "an error in a change of 0.83 eV, against a bar of 0.13 and 0.27 for predicting no change"}}, "warnings": "An alloy is one small ordered cell, the interfaces are undoped, and the atoms don't vibrate. Whether a layer could be grown, or would relax its strain, separate or take another structure, is untested. Each bulk layer keeps a centre of inversion, so a ferroelectric is calculated unpolarised. The superlattice's free planes can polarise. In five junctions with a titanate, barring their moves in the plane changed the r²SCAN line-up by up to 0.05 eV. Relaxed in the DFT code's r²SCAN, eleven alloys' lattice constants lay from 0.1% below to 0.8% above the interpolated ones, so an alloy's strains can be out by that much. Two B cations in equal amounts are in rock-salt order, whose gap may be far from a random alloy's. The layers share an AO plane at one interface and a BO₂ plane at the other, and the barriers are the mean of the two. Those planes leave no charge even where the cations' valences differ, so any electron gas is left out.", "definitions": "The barrier for electrons is the second layer's conduction edge less the first's, and that for holes is the first's valence edge less the second's. Of the four methods, the last is the result, and the only one that the check against measurements speaks of. The substrate only sets the lattice in the plane. Strain is positive under tension, against a lattice that in an alloy is interpolated linearly between calculated ones.", "barriers_from_the_first_layer_into_the_second_eV": {"r²SCAN": {"electrons": -2.011, "holes": 0.237}, "HSE06": {"electrons": -2.401, "holes": -0.059}, "dielectric-dependent hybrid": {"electrons": -2.569, "holes": -0.331}, "that hybrid with spin–orbit coupling": {"electrons": -2.934, "holes": -0.316}}, "calculated_alignment": "straddling (type I)", "layers": [{"material": "LaAl₀.₂₅Y₀.₇₅O₃", "is_an_ordered_model_of_an_alloy": true, "strains_along_the_cell_vectors_in_the_plane_percent": [-0.03, -0.03], "principal_strains_in_the_plane_percent": [-0.03, -0.03], "strain_along_the_growth_percent": 1.41, "mean_bonds_A": {"Al–O": 1.999, "Y–O": 2.245}, "mean_B_O_B_angles_degrees": {"in the plane": 144.8, "across the plane": 142.8}, "electronic_permittivity_r2scan": 4.29, "share_of_exact_exchange": 0.233, "orbitals_of_the_edges_r2scan": {"valence": {"O 2p": 0.932, "Y 4d": 0.006, "La 5p": 0.017, "La 5d": 0.02, "La 4f": 0.016}, "conduction": {"O 2s": 0.009, "O 2p": 0.059, "Al 3p": 0.006, "Y 4d": 0.277, "La 5d": 0.254, "La 4f": 0.394}}, "gap_eV": {"r²SCAN": 4.73, "HSE06": 5.985, "dielectric-dependent hybrid": 6.58, "that hybrid with spin–orbit coupling": 6.583}, "structure_before_relaxing_A": {"symbols": ["O", "O", "O", "O", "O", "O", "O", "O", "O", "O", "O", "O", "Al", "Y", "Y", "Y", "La", "La", "La", "La"], "cell": [[5.839, 0.0, 0.0], [0.0, 5.839, 0.0], [0.0, 0.0, 8.261697]], "positions": [[1.313775, 1.605725, -0.206553], [4.233275, 1.313775, 0.206553], [1.605725, 4.525225, -0.206553], [4.525225, 4.233275, 0.206553], [0.291935, 0.0, 2.065424], [2.627565, 2.9195, 2.065424], [1.313775, 1.605725, 4.337402], [4.233275, 1.313775, 3.924296], [1.605725, 4.525225, 4.337402], [4.525225, 4.233275, 3.924296], [-0.291935, 0.0, 6.196273], [3.211435, 2.9195, 6.196273], [0.0, 0.0, 0.0], [2.9195, 2.9195, 0.0], [0.0, 0.0, 4.130849], [2.9195, 2.9195, 4.130849], [2.9195, 0.0, 2.065424], [0.0, 2.9195, 2.065424], [2.9195, 0.0, 6.196273], [0.0, 2.9195, 6.196273]]}, "structure_after_relaxing_A": {"symbols": ["O", "O", "O", "O", "O", "O", "O", "O", "O", "O", "O", "O", "Al", "Y", "Y", "Y", "La", "La", "La", "La"], "cell": [[5.839, 0.0, 0.0], [0.0, 5.839, 0.0], [0.04181, -0.084951, 8.376589]], "positions": [[1.166041, 1.509213, 7.954465], [4.28587, 1.132223, 0.419472], [1.59494, 4.621825, 7.957117], [4.714769, 4.244836, 0.422124], [0.638349, 0.207726, 1.919895], [2.24436, 3.171142, 2.081085], [1.132818, 1.759663, 4.782836], [4.056902, 1.073668, 3.549267], [1.823908, 4.68038, 4.827322], [4.747992, 3.994385, 3.593753], [5.242462, -0.292677, 6.456694], [3.636451, 2.582907, 6.295504], [-0.0, -0.0, -0.0], [2.9195, 2.9195, 0.0], [0.020905, -0.042476, 4.188294], [2.940405, 2.877024, 4.188294], [3.014215, -0.245883, 1.971039], [-0.056149, 2.621087, 1.97228], [2.866595, 0.160932, 6.40555], [0.097959, 3.132962, 6.404309]]}}, {"material": "PbHfO₃", "is_an_ordered_model_of_an_alloy": false, "strains_along_the_cell_vectors_in_the_plane_percent": [0.43, 0.43], "principal_strains_in_the_plane_percent": [0.43, 0.43], "strain_along_the_growth_percent": -0.48, "mean_bonds_A": {"Hf–O": 2.091}, "mean_B_O_B_angles_degrees": {"in the plane": 160.2, "across the plane": 158.4}, "electronic_permittivity_r2scan": 5.76, "share_of_exact_exchange": 0.174, "orbitals_of_the_edges_r2scan": {"valence": {"O 2p": 0.767, "Pb 6s": 0.223, "Pb 6p": 0.005}, "conduction": {"O 2s": 0.149, "O 2p": 0.059, "Hf 5s": 0.01, "Hf 6s": 0.006, "Hf 5d": 0.059, "Pb 6p": 0.719}}, "gap_eV": {"r²SCAN": 2.956, "HSE06": 3.525, "dielectric-dependent hybrid": 3.68, "that hybrid with spin–orbit coupling": 3.333}, "structure_before_relaxing_A": {"symbols": ["O", "O", "O", "O", "O", "O", "O", "O", "O", "O", "O", "O", "Hf", "Hf", "Hf", "Hf", "Pb", "Pb", "Pb", "Pb"], "cell": [[5.839, 0.0, 0.0], [0.0, 5.839, 0.0], [0.0, 0.0, 8.20086]], "positions": [[1.313775, 1.605725, -0.205027], [4.233275, 1.313775, 0.205027], [1.605725, 4.525225, -0.205027], [4.525225, 4.233275, 0.205027], [0.291942, 0.0, 2.050215], [2.627558, 2.9195, 2.050215], [1.313775, 1.605725, 4.305457], [4.233275, 1.313775, 3.895403], [1.605725, 4.525225, 4.305457], [4.525225, 4.233275, 3.895403], [-0.291942, 0.0, 6.150645], [3.211442, 2.9195, 6.150645], [0.0, 0.0, 0.0], [2.9195, 2.9195, 0.0], [0.0, 0.0, 4.10043], [2.9195, 2.9195, 4.10043], [2.9195, 0.0, 2.050215], [0.0, 2.9195, 2.050215], [2.9195, 0.0, 6.150645], [0.0, 2.9195, 6.150645]]}, "structure_after_relaxing_A": {"symbols": ["O", "O", "O", "O", "O", "O", "O", "O", "O", "O", "O", "O", "Hf", "Hf", "Hf", "Hf", "Pb", "Pb", "Pb", "Pb"], "cell": [[5.839, 0.0, 0.0], [0.0, 5.839, 0.0], [0.0, 0.0, 8.182287]], "positions": [[1.321374, 1.596707, 7.878526], [4.240874, 1.322793, 0.303762], [1.598126, 4.516207, 7.878526], [4.517626, 4.242293, 0.303762], [0.388986, 0.024381, 2.045572], [2.530514, 2.943881, 2.045572], [1.321374, 1.596707, 4.394905], [4.240874, 1.322793, 3.787382], [1.598126, 4.516207, 4.394905], [4.517626, 4.242293, 3.787382], [5.450014, -0.024381, 6.136715], [3.308486, 2.895119, 6.136715], [0.0, -0.0, -0.0], [2.9195, 2.9195, -0.0], [0.0, -0.0, 4.091144], [2.9195, 2.9195, 4.091144], [2.979237, -0.038342, 2.045572], [-0.059737, 2.881158, 2.045572], [2.859763, 0.038342, 6.136715], [0.059737, 2.957842, 6.136715]]}}], "superlattice": {"thicknesses_A": {"LaAl₀.₂₅Y₀.₇₅O₃": 23.0, "PbHfO₃": 26.6}, "atoms_held": [1, 3, 6, 8, 11, 14, 17, 20, 23, 26, 29, 31, 34, 36, 39, 42, 45, 48, 51, 53, 56, 59, 63, 66, 70, 73, 76, 79, 82, 85, 89, 92, 95, 98, 102, 105, 108, 111, 115, 118], "structure_before_relaxing_A": {"symbols": ["O", "O", "O", "O", "O", "O", "O", "O", "O", "O", "O", "O", "O", "O", "O", "O", "O", "O", "O", "O", "O", "O", "O", "O", "O", "O", "O", "O", "O", "O", "O", "O", "O", "Al", "Al", "Al", "Y", "Y", "Y", "Y", "Y", "Y", "Y", "Y", "La", "La", "La", "La", "La", "La", "La", "La", "La", "La", "La", "O", "O", "O", "O", "O", "O", "O", "O", "O", "O", "O", "O", "O", "O", "O", "O", "O", "O", "O", "O", "O", "O", "O", "O", "O", "O", "O", "O", "O", "O", "O", "O", "O", "O", "O", "O", "O", "O", "O", "Hf", "Hf", "Hf", "Hf", "Hf", "Hf", "Hf", "Hf", "Hf", "Hf", "Hf", "Hf", "Hf", "Pb", "Pb", "Pb", "Pb", "Pb", "Pb", "Pb", "Pb", "Pb", "Pb", "Pb", "Pb", "Pb"], "cell": [[5.839, 0.0, 0.0], [0.0, 5.839, 0.0], [0.114978, -0.233615, 49.628052]], "positions": [[1.239208, 1.360549, 49.205929], [1.166041, 1.509213, 7.954465], [1.207851, 1.424262, 16.331054], [4.32768, 1.047272, 8.796061], [4.36949, 0.962321, 17.17265], [1.668107, 4.473161, 49.208581], [1.59494, 4.621825, 7.957117], [1.63675, 4.536874, 16.333706], [4.756579, 4.159885, 8.798713], [4.798389, 4.074934, 17.175302], [0.638349, 0.207726, 1.919895], [0.680159, 0.122775, 10.296484], [0.721969, 0.037824, 18.673073], [2.24436, 3.171142, 2.081085], [2.28617, 3.086191, 10.457674], [2.32798, 3.00124, 18.834263], [1.132818, 1.759663, 4.782836], [1.174628, 1.674712, 13.159425], [1.216438, 1.589761, 21.536014], [4.056902, 1.073668, 3.549267], [4.098712, 0.988717, 11.925856], [4.140522, 0.903766, 20.302445], [1.823908, 4.68038, 4.827322], [1.865718, 4.595429, 13.203911], [1.907528, 4.510478, 21.5805], [4.747992, 3.994385, 3.593753], [4.789802, 3.909434, 11.970342], [4.831612, 3.824483, 20.346931], [5.242462, 5.546323, 6.456694], [5.284272, 5.461372, 14.833283], [3.636451, 2.582907, 6.295504], [3.678261, 2.497956, 14.672093], [3.720071, 2.413005, 23.048682], [-0.0, 0.0, 0.0], [0.04181, 5.754049, 8.376589], [0.08362, 5.669098, 16.753178], [2.96131, 2.834549, 8.376589], [3.00312, 2.749598, 16.753178], [0.020905, 5.796524, 4.188294], [0.062715, 5.711573, 12.564883], [0.104525, 5.626622, 20.941472], [2.940405, 2.877024, 4.188294], [2.982215, 2.792073, 12.564883], [3.024025, 2.707122, 20.941472], [3.014215, 5.593117, 1.971039], [3.056025, 5.508166, 10.347628], [3.097835, 5.423215, 18.724217], [5.782851, 2.621087, 1.97228], [5.824661, 2.536136, 10.348869], [5.866471, 2.451185, 18.725458], [2.866595, 0.160932, 6.40555], [2.908405, 0.075981, 14.782139], [0.097959, 3.132962, 6.404309], [0.139769, 3.048011, 14.780898], [0.181579, 2.96306, 23.157487], [1.436352, 1.363092, 24.77743], [1.436352, 1.363092, 32.959717], [1.436352, 1.363092, 41.142004], [4.355852, 1.089178, 25.384953], [4.355852, 1.089178, 33.56724], [4.355852, 1.089178, 41.749527], [4.240874, 1.322793, 0.303762], [1.713104, 4.282592, 24.77743], [1.713104, 4.282592, 32.959717], [1.713104, 4.282592, 41.142004], [4.632603, 4.008678, 25.384953], [4.632603, 4.008678, 33.56724], [4.632604, 4.008678, 41.749527], [4.517626, 4.242293, 0.303762], [0.503964, 5.629766, 27.126763], [0.503964, 5.629766, 35.30905], [0.503964, 5.629766, 43.491337], [2.645492, 2.710266, 27.126763], [2.645492, 2.710266, 35.30905], [2.645492, 2.710266, 43.491337], [1.436352, 1.363092, 29.476096], [1.436352, 1.363092, 37.658383], [1.436352, 1.363092, 45.84067], [4.355852, 1.089178, 28.868573], [4.355852, 1.089178, 37.05086], [4.355852, 1.089178, 45.233147], [1.713104, 4.282592, 29.476096], [1.713104, 4.282592, 37.658383], [1.713104, 4.282592, 45.84067], [4.632603, 4.008678, 28.868573], [4.632604, 4.008678, 37.05086], [4.632604, 4.008678, 45.233147], [5.564992, 5.581004, 23.035619], [5.564992, 5.581004, 31.217906], [5.564992, 5.581004, 39.400193], [5.564992, 5.581004, 47.58248], [3.423463, 2.661504, 31.217906], [3.423463, 2.661504, 39.400193], [3.423463, 2.661504, 47.58248], [0.114978, 5.605385, 25.081191], [0.114978, 5.605385, 33.263478], [0.114978, 5.605385, 41.445765], [3.034478, 2.685885, 25.081191], [3.034478, 2.685885, 33.263478], [3.034478, 2.685885, 41.445765], [2.9195, 2.9195, -0.0], [0.114978, 5.605385, 29.172335], [0.114978, 5.605385, 37.354622], [0.114978, 5.605385, 45.536909], [3.034478, 2.685885, 29.172335], [3.034478, 2.685885, 37.354622], [3.034478, 2.685885, 45.536909], [3.094214, 5.567043, 27.126763], [3.094214, 5.567043, 35.30905], [3.094214, 5.567043, 43.491337], [5.894241, 2.647543, 27.126763], [5.894241, 2.647543, 35.30905], [5.894241, 2.647543, 43.491337], [2.97474, 5.643727, 23.035619], [2.97474, 5.643727, 31.217906], [2.97474, 5.643727, 39.400193], [2.97474, -0.195273, 47.58248], [0.174715, 2.724227, 31.217906], [0.174715, 2.724227, 39.400193], [0.174715, 2.724227, 47.58248]]}, "structure_after_relaxing_A": {"symbols": ["O", "O", "O", "O", "O", "O", "O", "O", "O", "O", "O", "O", "O", "O", "O", "O", "O", "O", "O", "O", "O", "O", "O", "O", "O", "O", "O", "O", "O", "O", "O", "O", "O", "Al", "Al", "Al", "Y", "Y", "Y", "Y", "Y", "Y", "Y", "Y", "La", "La", "La", "La", "La", "La", "La", "La", "La", "La", "La", "O", "O", "O", "O", "O", "O", "O", "O", "O", "O", "O", "O", "O", "O", "O", "O", "O", "O", "O", "O", "O", "O", "O", "O", "O", "O", "O", "O", "O", "O", "O", "O", "O", "O", "O", "O", "O", "O", "O", "Hf", "Hf", "Hf", "Hf", "Hf", "Hf", "Hf", "Hf", "Hf", "Hf", "Hf", "Hf", "Hf", "Pb", "Pb", "Pb", "Pb", "Pb", "Pb", "Pb", "Pb", "Pb", "Pb", "Pb", "Pb", "Pb"], "cell": [[5.839, 0.0, 0.0], [0.0, 5.839, 0.0], [0.114978, -0.233615, 49.628052]], "positions": [[1.672922, 1.076898, 49.584446], [1.166041, 1.509213, 7.954465], [1.201378, 1.420225, 16.325958], [4.32768, 1.047272, 8.796061], [4.357316, 0.95332, 17.15195], [1.572221, 4.090766, 49.412734], [1.59494, 4.621825, 7.957117], [1.635372, 4.531832, 16.328983], [4.756579, 4.159885, 8.798713], [4.78509, 4.067976, 17.166542], [0.480867, -0.131882, 1.921013], [0.680159, 0.122775, 10.296484], [0.692691, 0.015757, 18.632485], [2.499535, 3.127334, 1.985042], [2.28617, 3.086191, 10.457674], [2.320177, 2.995066, 18.82506], [1.192535, 1.677366, 4.777965], [1.174628, 1.674712, 13.159425], [0.99431, 1.745915, 21.287004], [3.841973, 0.829536, 3.663107], [4.098712, 0.988717, 11.925856], [4.107818, 0.921542, 20.227771], [1.769342, 4.586069, 4.803407], [1.865718, 4.595429, 13.203911], [1.810247, 4.462239, 21.470052], [4.944739, 3.776577, 3.724343], [4.789802, 3.909434, 11.970342], [4.737645, 3.854248, 20.34572], [5.234519, 5.544555, 6.439795], [5.284272, 5.461372, 14.833283], [3.642891, 2.574016, 6.28403], [3.678261, 2.497956, 14.672093], [3.616112, 2.82821, 23.130129], [0.040561, 0.027365, 0.066681], [0.04181, 5.754049, 8.376589], [0.070452, 5.670727, 16.734942], [2.96131, 2.834549, 8.376589], [2.997333, 2.732741, 16.744481], [-0.03115, 5.802003, 4.212432], [0.062715, 5.711573, 12.564883], [0.075783, 5.642439, 20.82686], [2.986813, 2.84458, 4.191014], [2.982215, 2.792073, 12.564883], [2.985307, 2.648444, 20.929706], [2.918898, 5.707867, 1.839732], [3.056025, 5.508166, 10.347628], [3.076073, 5.390636, 18.681339], [5.919043, 3.015473, 1.84826], [5.824661, 2.536136, 10.348869], [5.854453, 2.463073, 18.734596], [2.830212, 0.153611, 6.356575], [2.908405, 0.075981, 14.782139], [0.114645, 3.131023, 6.370329], [0.139769, 3.048011, 14.780898], [0.172444, 2.990281, 23.011869], [1.360708, 1.492933, 24.742465], [1.436352, 1.363092, 32.959717], [1.406534, 1.398005, 41.214732], [4.363332, 1.154245, 25.440658], [4.355852, 1.089178, 33.56724], [4.305571, 1.051935, 41.732006], [4.504849, 1.400195, 0.392206], [1.681157, 4.306794, 24.732518], [1.713104, 4.282592, 32.959717], [1.755373, 4.337977, 41.176698], [4.623858, 4.065051, 25.463716], [4.632603, 4.008678, 33.56724], [4.677895, 3.974071, 41.715443], [4.490898, 4.365527, 0.299195], [0.526756, 5.515086, 27.14127], [0.503964, 5.629766, 35.30905], [0.467692, 5.450384, 43.540837], [2.65764, 2.869318, 27.146802], [2.645492, 2.710266, 35.30905], [2.710298, 2.86772, 43.507861], [1.482884, 1.347296, 29.481947], [1.436352, 1.363092, 37.658383], [1.633078, 1.162694, 45.767658], [4.401147, 1.152723, 28.91401], [4.355852, 1.089178, 37.05086], [4.486442, 1.220147, 45.283042], [1.683091, 4.270125, 29.506831], [1.713104, 4.282592, 37.658383], [1.575681, 4.135381, 45.876121], [4.587445, 4.08479, 28.870681], [4.632604, 4.008678, 37.05086], [4.561835, 4.102159, 45.373739], [5.476996, 5.425644, 23.118128], [5.580605, 5.512107, 31.223523], [5.564992, 5.581004, 39.400193], [5.869226, 5.51409, 47.755322], [3.43172, 2.783945, 31.226459], [3.423463, 2.661504, 39.400193], [3.359234, 2.694231, 47.605324], [0.095152, 5.718545, 25.100312], [0.114978, 5.605385, 33.263478], [0.085856, 5.641762, 41.458781], [3.045317, 2.69152, 25.10141], [3.034478, 2.685885, 33.263478], [3.042699, 2.681813, 41.450795], [2.987509, 2.823539, -0.034026], [0.121706, 5.664965, 29.18307], [0.114978, 5.605385, 37.354622], [0.058688, 5.685641, 45.619829], [3.036879, 2.671311, 29.189079], [3.034478, 2.685885, 37.354622], [3.029784, 2.65607, 45.560616], [3.09796, 5.448876, 27.177483], [3.094214, 5.567043, 35.30905], [2.967199, 5.4893, 43.520745], [5.891944, 2.857766, 27.150345], [5.894241, 2.647543, 35.30905], [5.896788, 2.900674, 43.560082], [2.963923, 5.560972, 23.050608], [2.97494, 5.545906, 31.216583], [2.97474, 5.643727, 39.400193], [2.665672, -0.278695, 47.639756], [0.171218, 2.805627, 31.225442], [0.174715, 2.724227, 39.400193], [0.118419, 3.063882, 47.653688]]}}, "run_times": ["r²SCAN relaxation of a strained layer in the DFT code, 4 runs (20 atoms): 51 to 135 s each on 16 vCPUs (AMD EPYC, Intel Xeon).", "r²SCAN bands and permittivity of a strained layer in the DFT code, 2 runs (20 atoms): 132 to 465 s each on 16 vCPUs (Intel Xeon).", "r²SCAN, HSE06, dielectric-dependent hybrid and spin–orbit levels of a strained layer in the DFT code, 2 runs (20 atoms): 209 to 388 s each on 16 vCPUs (AMD EPYC, Intel Xeon).", "r²SCAN relaxation of the superlattice (120 atoms): 550 s on 16 vCPUs (Intel Xeon)."]}